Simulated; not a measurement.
{"material": "P2₁/m ZrTe₃(001) on I-4 Ni₃P(100)", "family": "joints between two conductors", "design": {"substrate": "Ni3P", "film": "ZrTe3", "fit": 1}, "method": "One abrupt interface between two stoichiometric slabs in vacuum, at 0 K, with the film strained to the substrate. Indices are on the axes of each space group's standard setting. Each crystal was relaxed beforehand in r²SCAN+rVV10 in VASP. The learned potential PET-MAD ranked its faces and endings, and with D3 chose the arrangement, and but for magnetic metals and some other magnets set the film's thinning and inner displacements and each slab's far face, which DFT holds as they are. r²SCAN+rVV10 in our DFT code (PAW, 480 eV, dipole correction) relaxed up to 6 Å on each side of the interface, and the same atoms of each slab alone, for up to three pairs of endings. The values are those of the pair with the highest work of separation less the cost of its two cuts, which is the potential's less what the bare slabs gain in DFT.", "check_against_measurements": {"summary": "The works were compared with published values for 30 pairs. The 6 pairs of solid elements, whose values rest on estimated surface energies, were 0.27 J/m² off (root mean square), but the 24 of a metal on a carbide, nitride or boride, mostly measured as liquid drops and then raised by 28% (the median by which the solid metals' calculated surface energies exceed their liquids' measured surface tensions), were 1.3 J/m² too high on average, and their differences hardly beat predicting none (1.15 against 1.26 J/m²). The work functions of 41 faces, nearly all of elements, were 0.31 eV off, and 0.11 eV too low on average. Works between other compounds, and the distance, are unchecked. About a fifth of the library was added after this comparison: most of its magnets, ordered alloys and semimetals, every crystal of over 24 atoms, and those with Pr, Nd or a noble gas.", "properties": {"work of separation": {"bar": "missed, with an error in a change of 1.18 J/m², against a bar of 0.45 and 1.44 for predicting no change", "least_change_taken_as_resolved": "1.45 J/m²"}, "contact potential": {"bar": "missed, with an error in a change of 0.41 eV, against a bar of 0.30 and 0.82 for predicting no change", "least_change_taken_as_resolved": "0.45 eV"}}}, "warnings": ["Nothing tests how far the two crystals would react in time, or whether this interface could be grown. Other faces, endings or oxygen contents can give very different values."], "substrate": {"formula": "Ni3P", "space_group": "I-4", "lattice_lengths_A": [8.844, 8.844, 4.317], "face": "(100)", "cells_in_the_ending": 1, "outer_planes_before_relaxing": "Ni₂, NiP at 0.7 Å, NiP at 1.3 Å, Ni₂ at 1.9 Å (the cut goes through a plane of Ni₃, and leaves it partly filled, with Ni₂)", "on_the_relaxed_bare_face": "each element's outermost atom lies at a depth of 0.0 Å for Ni and 0.4 Å for P", "bare_work_function_eV": 4.75}, "film": {"formula": "ZrTe3", "space_group": "P2_1/m", "lattice_lengths_A": [5.916, 3.972, 10.22], "face": "(001)", "cells_in_the_ending": 1, "outer_planes_before_relaxing": "Te₂, Zr at 1.7 Å, Te at 2.9 Å", "on_the_relaxed_bare_face": "each element's outermost atom lies at a depth of 0.0 Å for Te and 1.7 Å for Zr", "note": "The lattice lengths are the unstrained crystal's, and the bare levels the strained film's.", "bare_work_function_eV": 5.02}, "fit": "5 cells of ZrTe₃(001) on 3 of Ni₃P(100), with [120] along [01-1], in 114.5 Å² and 224 atoms; the film is strained by +0.2% and −2.7% in the plane and +1.2% along its normal", "values": {"work_of_separation_J_per_m2": 1.43, "shortest_distance_across_A": 2.42, "contact_potential_eV": 0.27}, "standard_errors": {}, "definitions": {"work_of_separation_J_per_m2": "The energy to part the interface into two relaxed slabs, with the film still strained.", "shortest_distance_across_A": "The shortest distance between an atom of the substrate and one of the film.", "contact_potential_eV": "The film's work function less the substrate's, on the bare faces that join."}, "search": ["the learned potential PET-MAD, with D3's dispersion, relaxed 48 placings of 3 pairs of endings, and has a work of separation of 1.53 J/m² for this one", "Ni₃P ends, before relaxing and in one cell of its face, in Ni₂, NiP at 0.7 Å, NiP at 1.3 Å, Ni₂ at 1.9 Å (the cut goes through a plane of Ni₃, and leaves it partly filled, with Ni₂)", "ZrTe₃ ends, before relaxing and in one cell of its face, in Te₂, Zr at 1.7 Å, Te at 2.9 Å"], "other_endings": ["in the same DFT with Ni₃P ending in NiP, Ni at 0.4 Å, Ni₂ at 0.8 Å, Ni at 1.2 Å, which ranks 0.18 J/m² behind: contact potential +0.18 eV and work of separation 1.17 J/m², with a bare work function of 4.84 eV for Ni₃P and Te–Ni nearest across (its joined cell's furthest atom, of Te, moved 0.64 Å)", "in the same DFT with Ni₃P ending in Ni, NiP at 0.4 Å, Ni at 0.7 Å, NiP at 1.3 Å (the cut goes through a plane of Ni₂, and leaves it partly filled, with Ni), which ranks 0.21 J/m² behind: contact potential +0.23 eV and work of separation 1.22 J/m², with a bare work function of 4.79 eV for Ni₃P and Te–Ni nearest across (its joined cell's furthest atom, of Te, moved 0.59 Å)"], "bonding": "shortest distance across 2.42 Å (Te–Ni, the film's atom first); contacts within 1.17 times their covalent radii and 0.7 Å of both atoms' shortest: Te–Ni 11.3 per nm² at 2.42–2.77 Å", "structure": {"cell_A": [[4.317, 8.844, 0.0], [-8.634, 8.844, 0.0], [0.0, 0.0, 44.8]], "symbols": "Ni Ni P Ni Ni P Ni Ni Ni Ni P Ni Ni P Ni Ni Ni Ni P Ni Ni P Ni Ni Ni Ni P Ni Ni P Ni Ni Ni Ni P Ni Ni P Ni Ni Ni Ni P Ni Ni P Ni Ni Ni Ni P Ni Ni P Ni Ni Ni Ni P Ni Ni P Ni Ni Ni Ni P Ni Ni P Ni Ni Ni Ni P Ni Ni P Ni Ni Ni Ni P Ni Ni P Ni Ni Ni Ni P Ni Ni P Ni Ni Ni Ni P Ni Ni P Ni Ni Ni Ni P Ni Ni P Ni Ni Ni Ni P Ni Ni P Ni Ni Ni Ni P Ni Ni P Ni Ni Ni Ni P Ni Ni P Ni Ni Ni Ni P Ni Ni P Ni Ni Te Te Zr Te Te Zr Te Te Te Te Zr Te Te Zr Te Te Te Te Zr Te Te Zr Te Te Te Te Zr Te Te Zr Te Te Te Te Zr Te Te Zr Te Te Te Te Zr Te Te Zr Te Te Te Te Zr Te Te Zr Te Te Te Te Zr Te Te Zr Te Te Te Te Zr Te Te Zr Te Te Te Te Zr Te Te Zr Te Te", "substrate_atoms": 144, "positions_from_the_learned_potential_A": [[-2.23, 9.63, 6.65], [-4.3, 16.74, 6.87], [-1.02, 11.33, 6.78], [-3.25, 11.99, 7.06], [-3.29, 14.49, 7.6], [-5.48, 6.29, 7.55], [-4.24, 9.87, 8.03], [-6.53, 8.05, 8.31], [-1.02, 13.03, 8.22], [-2.11, 10.83, 8.86], [-3.16, 12.86, 9.1], [-4.33, 16.13, 9.27], [-2.11, 14.72, 9.76], [-1.01, 9.23, 9.81], [-0.0, 11.35, 10.18], [-3.17, 9.13, 10.49], [-4.34, 5.06, 10.66], [-2.13, 12.29, 10.99], [-3.33, 15.77, 11.25], [-5.53, 7.64, 11.41], [-1.18, 10.04, 11.95], [-3.32, 10.74, 12.09], [-2.12, 14.25, 12.35], [-0.04, 12.59, 12.65], [-7.45, 8.56, 12.86], [-4.34, 6.37, 13.15], [-5.31, 8.42, 13.57], [-2.14, 11.78, 13.62], [-4.31, 10.35, 14.11], [-3.16, 13.7, 14.19], [-6.51, 6.88, 14.6], [-0.97, 13.55, 14.86], [-2.2, 9.56, 15.04], [-4.3, 16.69, 15.4], [-1.15, 11.4, 15.63], [-3.35, 12.09, 15.77], [-3.33, 14.45, 16.45], [-5.5, 6.28, 16.51], [-4.28, 9.82, 16.68], [-6.57, 8.1, 17.04], [-1.0, 13.02, 17.24], [-2.15, 10.81, 17.5], [-3.11, 12.81, 18.02], [-4.36, 16.17, 18.02], [-2.18, 14.72, 18.7], [-0.98, 9.23, 18.52], [-0.07, 11.32, 18.77], [-3.08, 9.03, 19.01], [-6.55, 9.63, 6.65], [0.01, 7.9, 6.87], [-5.34, 11.33, 6.78], [1.06, 3.15, 7.06], [1.03, 5.65, 7.6], [-5.48, 15.14, 7.55], [0.07, 1.02, 8.03], [2.1, 8.05, 8.31], [-5.33, 13.03, 8.22], [-6.42, 10.83, 8.86], [1.16, 4.02, 9.1], [-0.02, 7.29, 9.27], [2.2, 5.88, 9.76], [-5.33, 9.23, 9.81], [-4.32, 11.35, 10.18], [-7.48, 9.13, 10.49], [-4.34, 13.91, 10.66], [-6.45, 12.29, 10.99], [0.98, 6.92, 11.25], [3.11, 7.64, 11.41], [-5.5, 10.04, 11.95], [-7.64, 10.74, 12.09], [2.2, 5.41, 12.35], [-4.36, 12.59, 12.65], [1.18, 8.56, 12.86], [-4.34, 15.22, 13.15], [3.32, 8.42, 13.57], [-6.45, 11.78, 13.62], [0.02, 1.5, 14.13], [1.16, 4.85, 14.19], [2.14, 6.88, 14.6], [-5.29, 13.55, 14.89], [-6.52, 9.52, 15.09], [0.04, 7.84, 15.38], [-5.49, 11.37, 15.65], [0.98, 3.23, 15.8], [0.97, 5.6, 16.39], [-5.49, 15.13, 16.54], [0.03, 0.98, 16.77], [2.1, 8.14, 17.06], [-5.29, 12.96, 17.26], [-6.5, 10.78, 17.56], [1.2, 3.93, 18.03], [0.0, 7.37, 17.97], [2.1, 5.88, 18.52], [-5.3, 9.19, 18.54], [-4.31, 11.2, 18.76], [-7.4, 9.03, 19.18], [2.09, 9.63, 6.65], [-4.3, 7.9, 6.87], [-1.02, 2.48, 6.78], [1.06, 11.99, 7.06], [-3.29, 5.65, 7.6], [-1.16, 6.29, 7.55], [0.07, 9.87, 8.03], [-2.22, 8.05, 8.31], [-1.02, 4.18, 8.22], [2.21, 10.83, 8.86], [-3.16, 4.02, 9.1], [-4.33, 7.29, 9.27], [-2.11, 5.88, 9.76], [3.31, 9.23, 9.81], [-0.0, 2.51, 10.18], [1.15, 9.13, 10.49], [-0.03, 5.06, 10.66], [-2.13, 3.45, 10.99], [-3.33, 6.92, 11.25], [-1.21, 7.64, 11.41], [3.14, 10.04, 11.95], [1.0, 10.74, 12.09], [-2.12, 5.41, 12.35], [-0.04, 3.74, 12.65], [-3.14, 8.56, 12.86], [-0.02, 6.37, 13.15], [-1.0, 8.42, 13.57], [-2.14, 2.94, 13.62], [0.03, 10.35, 14.11], [-3.14, 4.85, 14.18], [-2.16, 6.88, 14.59], [-0.98, 4.69, 14.91], [2.13, 9.53, 15.09], [-4.28, 7.83, 15.36], [-1.16, 2.53, 15.67], [0.99, 12.09, 15.8], [-3.35, 5.6, 16.35], [-1.16, 6.29, 16.53], [0.06, 9.84, 16.68], [-2.19, 8.16, 16.94], [-0.95, 4.16, 17.33], [2.17, 10.84, 17.57], [-3.1, 4.05, 18.04], [-4.34, 7.35, 17.9], [-2.27, 6.09, 18.48], [3.3, 9.2, 18.58], [-0.03, 2.41, 19.03], [1.18, 9.21, 19.18], [-4.32, 6.72, 38.15], [-3.05, 4.2, 38.12], [-1.96, 6.35, 36.43], [-0.66, 3.7, 35.27], [-3.69, 5.47, 34.2], [-2.38, 2.82, 33.05], [-1.29, 4.98, 31.36], [-2.64, 7.76, 31.29], [-3.7, 5.47, 27.95], [-2.45, 2.95, 27.89], [-1.36, 5.11, 26.19], [-2.71, 7.72, 25.01], [-3.1, 4.23, 23.94], [-4.42, 6.79, 22.73], [-0.76, 3.76, 21.11], [-2.02, 6.45, 20.95], [2.59, 10.25, 38.15], [-4.77, 16.58, 38.12], [-8.0, 9.89, 36.43], [-6.7, 7.23, 35.27], [3.22, 9.01, 34.2], [-4.11, 15.2, 33.05], [-7.33, 8.52, 31.36], [-0.05, 2.46, 31.29], [3.21, 9.01, 27.95], [-4.18, 15.34, 27.89], [-7.4, 8.65, 26.19], [-0.03, 2.49, 25.07], [-4.79, 16.6, 23.97], [2.55, 10.45, 22.91], [-6.78, 7.24, 20.89], [-7.97, 10.08, 21.33], [-3.45, 13.79, 38.15], [-2.18, 11.28, 38.12], [-1.1, 13.42, 36.43], [0.2, 10.77, 35.27], [-2.83, 12.55, 34.2], [-1.52, 9.89, 33.05], [-0.42, 12.05, 31.36], [-1.78, 14.84, 31.29], [-2.84, 12.55, 27.95], [-1.59, 10.03, 27.89], [-0.49, 12.19, 26.19], [-1.8, 14.83, 24.97], [-2.2, 11.33, 23.97], [-3.53, 13.98, 22.73], [0.21, 10.81, 21.21], [-1.19, 13.51, 20.87], [-0.86, 8.49, 38.15], [0.41, 5.97, 38.12], [1.49, 8.12, 36.43], [-5.84, 14.31, 35.27], [-0.24, 7.24, 34.2], [1.07, 4.59, 33.05], [2.17, 6.75, 31.36], [0.81, 9.53, 31.29], [-0.25, 7.24, 27.95], [1.0, 4.72, 27.89], [2.1, 6.88, 26.19], [0.8, 9.54, 25.08], [0.35, 6.0, 23.97], [-0.89, 8.6, 22.9], [-5.93, 14.35, 20.94], [1.53, 8.15, 21.36], [-6.91, 12.02, 38.15], [-5.64, 9.51, 38.12], [-4.55, 11.66, 36.43], [-3.25, 9.0, 35.27], [-6.28, 10.78, 34.2], [-4.97, 8.12, 33.05], [-3.88, 10.29, 31.36], [-5.23, 13.07, 31.29], [-6.29, 10.78, 27.95], [-5.04, 8.26, 27.89], [-3.95, 10.42, 26.19], [-5.2, 13.1, 25.01], [-5.69, 9.52, 23.98], [1.67, 3.46, 22.85], [-3.3, 9.11, 21.42], [-4.63, 11.78, 21.16]], "relaxed_positions_A": [[-2.23, 9.63, 6.65], [-4.3, 16.74, 6.87], [-1.02, 11.33, 6.78], [-3.25, 11.99, 7.06], [-3.29, 14.49, 7.6], [-5.48, 6.29, 7.55], [-4.24, 9.87, 8.03], [-6.53, 8.05, 8.31], [-1.02, 13.03, 8.22], [-2.11, 10.83, 8.86], [-3.16, 12.86, 9.1], [-4.33, 16.13, 9.27], [-2.11, 14.72, 9.76], [-1.01, 9.23, 9.81], [-0.0, 11.35, 10.18], [-3.17, 9.13, 10.49], [-4.34, 5.06, 10.66], [-2.13, 12.29, 10.99], [-3.33, 15.77, 11.25], [-5.53, 7.64, 11.41], [-1.18, 10.04, 11.95], [-3.32, 10.74, 12.09], [-2.12, 14.25, 12.35], [-0.04, 12.59, 12.65], [-7.45, 8.56, 12.86], [-4.34, 6.37, 13.15], [-5.31, 8.42, 13.57], [-2.14, 11.78, 13.62], [-4.31, 10.34, 14.12], [-3.16, 13.7, 14.2], [-6.52, 6.88, 14.62], [-0.97, 13.55, 14.88], [-2.19, 9.56, 15.06], [-4.31, 16.69, 15.42], [-1.14, 11.39, 15.64], [-3.34, 12.09, 15.78], [-3.34, 14.44, 16.48], [-5.5, 6.3, 16.52], [-4.28, 9.82, 16.71], [-6.59, 8.09, 17.07], [-1.0, 13.02, 17.26], [-2.16, 10.81, 17.51], [-3.11, 12.83, 18.05], [-4.36, 16.17, 18.03], [-2.16, 14.73, 18.72], [-0.98, 9.22, 18.53], [-0.04, 11.3, 18.78], [-3.06, 9.03, 19.05], [-6.55, 9.63, 6.65], [0.01, 7.9, 6.87], [-5.34, 11.33, 6.78], [1.06, 3.15, 7.06], [1.03, 5.65, 7.6], [-5.48, 15.14, 7.55], [0.07, 1.02, 8.03], [2.1, 8.05, 8.31], [-5.33, 13.03, 8.22], [-6.42, 10.83, 8.86], [1.16, 4.02, 9.1], [-0.02, 7.29, 9.27], [2.2, 5.88, 9.76], [-5.33, 9.23, 9.81], [-4.32, 11.35, 10.18], [-7.48, 9.13, 10.49], [-4.34, 13.91, 10.66], [-6.45, 12.29, 10.99], [0.98, 6.92, 11.25], [3.11, 7.64, 11.41], [-5.5, 10.04, 11.95], [-7.64, 10.74, 12.09], [2.2, 5.41, 12.35], [-4.36, 12.59, 12.65], [1.18, 8.56, 12.86], [-4.34, 15.22, 13.15], [3.32, 8.42, 13.57], [-6.45, 11.78, 13.62], [0.02, 1.49, 14.14], [1.16, 4.85, 14.2], [2.13, 6.88, 14.62], [-5.29, 13.55, 14.9], [-6.52, 9.51, 15.11], [0.04, 7.84, 15.39], [-5.48, 11.36, 15.67], [0.99, 3.23, 15.79], [0.96, 5.58, 16.42], [-5.5, 15.13, 16.55], [0.03, 0.98, 16.77], [2.08, 8.13, 17.08], [-5.28, 12.95, 17.28], [-6.51, 10.79, 17.57], [1.2, 3.94, 18.06], [-0.0, 7.37, 17.98], [2.09, 5.89, 18.54], [-5.3, 9.2, 18.56], [-4.3, 11.21, 18.81], [-7.41, 9.05, 19.19], [2.09, 9.63, 6.65], [-4.3, 7.9, 6.87], [-1.02, 2.48, 6.78], [1.06, 11.99, 7.06], [-3.29, 5.65, 7.6], [-1.16, 6.29, 7.55], [0.07, 9.87, 8.03], [-2.22, 8.05, 8.31], [-1.02, 4.18, 8.22], [2.21, 10.83, 8.86], [-3.16, 4.02, 9.1], [-4.33, 7.29, 9.27], [-2.11, 5.88, 9.76], [3.31, 9.23, 9.81], [-0.0, 2.51, 10.18], [1.15, 9.13, 10.49], [-0.03, 5.06, 10.66], [-2.13, 3.45, 10.99], [-3.33, 6.92, 11.25], [-1.21, 7.64, 11.41], [3.14, 10.04, 11.95], [1.0, 10.74, 12.09], [-2.12, 5.41, 12.35], [-0.04, 3.74, 12.65], [-3.14, 8.56, 12.86], [-0.02, 6.37, 13.15], [-1.0, 8.42, 13.57], [-2.14, 2.94, 13.62], [0.04, 10.34, 14.13], [-3.15, 4.84, 14.19], [-2.17, 6.88, 14.6], [-0.97, 4.69, 14.92], [2.13, 9.52, 15.11], [-4.28, 7.84, 15.37], [-1.15, 2.52, 15.69], [1.01, 12.08, 15.81], [-3.36, 5.59, 16.36], [-1.16, 6.3, 16.53], [0.06, 9.84, 16.7], [-2.19, 8.15, 16.96], [-0.95, 4.15, 17.34], [2.17, 10.85, 17.6], [-3.11, 4.06, 18.06], [-4.34, 7.38, 17.89], [-2.3, 6.09, 18.49], [3.3, 9.19, 18.59], [-0.05, 2.45, 19.09], [1.18, 9.22, 19.21], [-4.32, 6.76, 38.2], [-3.05, 4.24, 38.18], [-1.96, 6.39, 36.48], [-0.66, 3.74, 35.32], [-3.7, 5.51, 34.25], [-2.39, 2.86, 33.11], [-1.29, 5.02, 31.42], [-2.65, 7.8, 31.35], [-3.7, 5.51, 28.0], [-2.45, 2.99, 27.94], [-1.36, 5.15, 26.25], [-2.69, 7.76, 25.08], [-3.1, 4.28, 23.99], [-4.43, 6.87, 22.8], [-0.77, 3.8, 21.17], [-2.04, 6.5, 20.96], [2.58, 10.29, 38.2], [-4.78, 16.62, 38.18], [-8.01, 9.93, 36.48], [-6.71, 7.27, 35.32], [3.21, 9.05, 34.25], [-4.12, 15.24, 33.11], [-7.34, 8.56, 31.42], [-0.06, 2.5, 31.35], [3.2, 9.05, 28.0], [-4.18, 15.37, 27.94], [-7.41, 8.69, 26.25], [-0.04, 2.51, 25.13], [-4.79, 16.64, 24.02], [2.55, 10.48, 22.96], [-6.81, 7.28, 20.94], [-7.97, 10.12, 21.35], [-3.46, 13.83, 38.2], [-2.19, 11.31, 38.18], [-1.1, 13.46, 36.48], [0.2, 10.81, 35.32], [-2.83, 12.58, 34.25], [-1.53, 9.93, 33.11], [-0.43, 12.09, 31.42], [-1.79, 14.88, 31.35], [-2.84, 12.59, 28.0], [-1.59, 10.07, 27.94], [-0.5, 12.23, 26.25], [-1.81, 14.88, 25.04], [-2.21, 11.37, 24.01], [-3.55, 14.02, 22.8], [0.21, 10.85, 21.22], [-1.2, 13.57, 20.99], [-0.87, 8.53, 38.2], [0.4, 6.01, 38.18], [1.49, 8.16, 36.48], [-5.85, 14.35, 35.32], [-0.24, 7.28, 34.25], [1.06, 4.62, 33.11], [2.16, 6.79, 31.42], [0.8, 9.57, 31.35], [-0.25, 7.28, 28.0], [1.0, 4.76, 27.94], [2.09, 6.92, 26.25], [0.8, 9.58, 25.14], [0.35, 6.03, 24.01], [-0.89, 8.64, 22.94], [-5.93, 14.41, 20.99], [1.52, 8.21, 21.4], [-6.91, 12.06, 38.2], [-5.64, 9.55, 38.18], [-4.55, 11.7, 36.48], [-3.26, 9.04, 35.32], [-6.29, 10.82, 34.25], [-4.98, 8.16, 33.11], [-3.88, 10.33, 31.42], [-5.24, 13.11, 31.35], [-6.29, 10.82, 28.0], [-5.04, 8.3, 27.94], [-3.95, 10.46, 26.25], [-5.22, 13.13, 25.08], [-5.7, 9.56, 24.01], [1.65, 3.49, 22.89], [-3.28, 9.17, 21.45], [-4.64, 11.82, 21.21]], "largest_force_eV_per_A": 0.021}, "run_times": ["structure search with the learned potential PET-MAD and D3 (224 atoms): 734 s on 16 vCPUs (AMD EPYC).", "r²SCAN+rVV10 relaxation of a slab in our DFT code, 7 runs (80 to 224 atoms): 79 to 1,313 s each on 16 vCPUs (AMD EPYC).", "r²SCAN+rVV10 single point of a slab in our DFT code, 3 runs (224 atoms): 771 to 1,346 s each on 60 vCPUs (Intel Xeon).", "r²SCAN+rVV10 single point of a slab in our DFT code, 4 runs (80 to 144 atoms): 185 to 482 s each on 16 vCPUs (AMD EPYC)."]}